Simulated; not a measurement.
{"material": "amorphous Nb₄₈Hf₃₀Ta₁₄Ti₈ oxide", "nominal_atomic_percent": {"Hf": 9.06, "Nb": 14.5, "O": 69.79, "Ta": 4.23, "Ti": 2.42}, "how_its_cells_were_made": "The learned potential PET-MAD-S 1.6 cooled 6 melts of about 98 atoms (starting temperature 4000 to 4500 K) at 88 to 99 K/ps, with its pressure corrected to DFT's, to 45% of their starting temperature, and then to 300 K in a few ps. VASP, in r²SCAN+rVV10 without spin, then relaxed each glass's atoms and volume at 0 K. Springs kept the hot anions from pairing. So fast a quench leaves more disorder than a real glass has, and the composition may really crystallise or unmix.", "cells": 6, "density": {"method": "The volume that VASP's r²SCAN+rVV10 gave after the learned potential's quench.", "known_error": "It was 4% from the measured density (root mean square) in 45 oxide glasses and dense films.", "g_per_cm3": 5.94}, "thermal_conductivity": {"method": "Calculated by the harmonic theory of Allen and Feldman, in r²SCAN+rVV10 without spin, by our plane-wave PAW DFT code. That relaxed each cell's atoms again at its volume, to 0.003 eV/Å, and found its force constants by perturbation theory, at 500 eV and Γ. They were interpolated to 4×4×4 wavevectors, with the long-ranged forces of the Born charges. A mode's diffusivity sums its couplings to the others by the heat flux, and we gave that sum's delta function a Gaussian's standard deviation of 1.1 to 1.2 meV, which is four spacings of the lower half of the modes. The modes have Bose–Einstein statistics, and the structure is frozen at every temperature. Anharmonicity, the long free paths of sound waves, any electrons' heat and a film's interfaces are left out.", "known_error": "It usually reads low, and it failed its check on films. For about 55 bulk oxide glasses at room temperature, it gave a median 0.8 of the measured value, and 0.65 to 1.1 for eight in ten. About a quarter of those were measured as diffusivities, which we multiplied by our own heat capacities. For 19 oxide and nitride films the median was 0.8 too, but that range was 0.5 to 1.6, and it predicted the changes between one laboratory's films no better than assuming none. In–Zn and In–Ga–Zn oxides read 0.45 to 0.75, and no oxide of Hf or Zr could be checked. Other temperatures are nearly unchecked, and the cold values can be much lower still, as Si₃N₄'s was at 100 K.", "numerical_tests": "In tests on three to fourteen oxide cells each, other k-points, a higher cutoff or HSE06 moved the value at 300 K by under 2%. Twice the atoms moved Al₂O₃'s by 2%, and SiO₂'s by −1 ± 8%. VASP's force constants, with our own sum, agreed within 3% in two cells.", "cautions": ["Some of these results are doubtful; see the notes after them."], "at_300_k_w_per_m_k": 0.714, "its_standard_error_over_the_cells": 0.03, "by_cell_at_300_k_w_per_m_k": {"1": 0.723, "2": 0.69, "3": 0.615, "4": 0.672, "5": 0.793, "6": 0.792}, "thermal_diffusivity_at_300_k_mm2_per_s": 0.323, "by_temperature_w_per_m_k": {"100 K": 0.359, "150 K": 0.491, "200 K": 0.589, "250 K": 0.661, "300 K": 0.714, "400 K": 0.784, "500 K": 0.825, "600 K": 0.85}, "notes_on_the_results": {"cautions": ["In cells 4, 5 and 6, some interpolated modes away from Γ are imaginary, and are left out."]}}, "minimum_thermal_conductivity": {"method": "Cahill and Pohl's formula, for comparison, with the speeds of sound from Voigt's averages of VASP's r²SCAN+rVV10 elastic constants. For those a learned potential proposed how the ions follow a strain.", "known_error": "For about 75 oxides and nitrides, the value at 300 K was a median 1.0 times the measured one, and 0.7 to 1.6 for eight in ten. Such cells' Young's moduli average about a fifth under the measured ones, so the speeds are probably a tenth low.", "longitudinal_and_transverse_speeds_km_per_s": [4.15, 2.38], "at_300_k_w_per_m_k": 0.8, "at_high_temperature_w_per_m_k": 0.86}, "thermodynamics": {"method": "Our harmonic sums over the same r²SCAN+rVV10 modes of our DFT code, at constant volume.", "known_error": "They weren't checked against measurements. They leave out anharmonicity, expansion, the glass transition and the configurational entropy.", "heat_capacity_j_per_g_k": {"100 K": 0.156, "150 K": 0.233, "200 K": 0.293, "250 K": 0.338, "300 K": 0.372, "400 K": 0.416, "500 K": 0.442, "600 K": 0.458}, "vibrational_entropy_at_300_k_j_per_k_and_mole_of_atoms": 19.8, "zero_point_energy_mev_per_atom": 71.0}, "vibrations": {"method": "Our sums over the same harmonic r²SCAN+rVV10 modes and Allen–Feldman diffusivities of our DFT code, with the cells pooled. A participation ratio is 1 where all atoms share a mode's energy equally.", "known_error": "They weren't checked against measurements. In four cells of various glasses, VASP's wavenumbers agreed within about 5 cm⁻¹ (root mean square). So small a cell describes the lowest band poorly, and overstates a localised mode's participation ratio.", "columns": ["per cent of the modes", "their mean diffusivity in mm²/s", "per cent of the conductivity at 300 K", "their mean participation ratio at Γ", "per cent of the infrared intensity at Γ, by the Born charges of every cell"], "by_wavenumber_per_cm": {"0 to 100": [9.8, 0.533, 21.6, 0.26, 0.8], "100 to 200": [17.4, 0.357, 24.8, 0.36, 5.1], "200 to 300": [17.2, 0.297, 19.0, 0.41, 12.3], "300 to 400": [14.1, 0.27, 12.6, 0.37, 16.5], "400 to 500": [12.8, 0.232, 8.6, 0.3, 14.5], "500 to 600": [8.5, 0.226, 4.7, 0.22, 17.8], "600 to 700": [8.4, 0.262, 4.3, 0.23, 19.2], "700 to 800": [4.2, 0.292, 1.9, 0.22, 7.4], "800 to 900": [4.9, 0.323, 1.9, 0.22, 4.9], "900 to 1000": [2.7, 0.191, 0.5, 0.12, 1.5], "1000 to 1100": [0.1, 0.002, 0.0, 0.05, 0.0]}}, "dielectric_response": {"method": "Perturbation theory in r²SCAN+rVV10 by our DFT code, on a shifted 2×2×2 mesh, with the ions' part from the harmonic modes at Γ. One soft mode can dominate that part in a cell, so these are medians over every cell.", "known_error": "These weren't themselves checked against measurements. In 356 oxide cells both constants were a median 2% above those of a method in VASP, whose static constant erred by about 25% against measured oxides. That one was 1.6 to 1.8 times too high for five of nine films with much La or Zr, and only 0.4 to 0.6 of the four highest measured constants, those of Nb₂O₅, SrTa₂O₆, LaLuO₃ and a bismuth borate.", "electronic_dielectric_constant": 4.4, "static_dielectric_constant": 21.3, "mean_born_charges_e": {"Hf": 5.25, "Nb": 5.89, "O": -2.47, "Ta": 6.39, "Ti": 4.88}}, "run_times": ["r²SCAN+rVV10 relaxation, perturbation theory with a field and Allen–Feldman sums in our DFT code, 6 runs (96 to 103 atoms): 546 to 706 s each on 16 vCPUs (AMD EPYC)."]}